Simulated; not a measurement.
{"formula": "Zr2InC", "space_group": "P6_3/mmc", "property": "a first look at the mean thermal expansion and, from orthorhombic up, each axis's", "method": {"name": "quasi-harmonic phonons in a learned potential, starting from the crystal as relaxed in r²SCAN", "program": "the learned potential PET-OMAD", "settings": {"potential": "PET-OMAD"}, "run_in": "PET-OMAD", "by_quantity": ["bulk modulus: PET-OMAD, Reuss's bound at 300 K, on a structure that the potential relaxed and DFT didn't", "Grüneisen parameter: PET-OMAD, quasi-harmonic to first order, on a structure that the potential relaxed and DFT didn't, at 300 K", "heat capacity: PET-OMAD, quasi-harmonic to first order, at constant pressure, on a structure that the potential relaxed and DFT didn't, at 300 K", "linear thermal expansion: PET-OMAD, quasi-harmonic to first order, on a structure that the potential relaxed and DFT didn't, at 300 K; a mean over directions", "mean linear thermal expansion: PET-OMAD, quasi-harmonic to first order, on a structure that the potential relaxed and DFT didn't; a mean over directions"], "in_general": "The potential, not DFT, relaxes the crystal, whose phonons are calculated with it pulled and pushed. Grüneisen's relation gives the expansion, at the volume of 0 K. A potential's phonons can change erratically with strain. Which axis expands most is often wrong. The potential gives the forces and stresses. Our own scripts relax the crystal and take its compliance and force constants by finite differences, phonopy interpolates those, and the scripts sum over the modes.", "caveats": ["The phonons are on a dense mesh, with the crystal pulled and pushed a little. The axes are those of its cell in P6_3/mmc, with a = 3.33 and c = 14.92 Å. The values along them are very unsure: the length of our pulls alone can part two equivalent directions by 10 × 10⁻⁶/K, as it did when hcp Zr was treated as orthorhombic.", "In our test PET-OMAD ranked the axes rightly for only 11 of 22 crystals. It leaves out electrons, spins, defects, melting and other changes of phase, and any anharmonicity beyond the modes' shift with strain.", "This first-order formula was chosen here over the full quasi-harmonic one because it matched measured expansions better, and this crystal may have been among those compared."]}, "notes": ["Thermal expansion, quasi-harmonic to first order, in the learned potential PET-OMAD, which learned PBEsol. The potential itself relaxed the crystal, to 17.89 Å³ per atom, and every value here is for that structure, which DFT didn't relax. The phonons are on a dense mesh, with the crystal pulled and pushed a little. The axes are those of its cell in P6_3/mmc, with a = 3.33 and c = 14.92 Å. The values along them are very unsure: the length of our pulls alone can part two equivalent directions by 10 × 10⁻⁶/K, as it did when hcp Zr was treated as orthorhombic. In our test PET-OMAD ranked the axes rightly for only 11 of 22 crystals. It leaves out electrons, spins, defects, melting and other changes of phase, and any anharmonicity beyond the modes' shift with strain."], "structure": {"cell": {"a": 3.363, "c": 15.029}, "sites": [["Zr", "4f", "1/3", "2/3", 0.5824], ["In", "2c", "1/3", "2/3", 0.25], ["C", "2a", 0, 0, 0]], "relaxed_in": "r²SCAN", "starting_structure": "a calculated one from the Materials Project"}, "values": {"mean_linear_thermal_expansion_at_300_K_by_a_learned_potential_in_10⁻⁶/K": 7.4, "mean_linear_thermal_expansion_from_300_to_1000_K_by_a_learned_potential_in_10⁻⁶/K": 8.1, "mean_Grüneisen_parameter_at_300_K_by_a_learned_potential": 1.24, "thermal_pressure_coefficient_at_300_K_by_a_learned_potential_in_MPa/K": 2.44, "Reuss_bulk_modulus_at_300_K_by_a_learned_potential_in_GPa": "107.8 (and 112.5 at 0 K without vibrations)", "heat_capacity_at_constant_pressure_at_300_K_by_a_learned_potential_in_J/(K·mol_of_atoms)": 21.4, "thermal_expansion_along_a_at_300_K_by_a_learned_potential_in_10⁻⁶/K": 4.5, "thermal_expansion_along_b_at_300_K_by_a_learned_potential_in_10⁻⁶/K": 4.5, "thermal_expansion_along_c_at_300_K_by_a_learned_potential_in_10⁻⁶/K": 13.2}, "notes_on_the_results": {"notes": ["At 300 K the mean linear coefficient is 7.4 × 10⁻⁶/K: 4.5 across c and 13.2 along c. The mean coefficient is 4.7 at 100 K, 6.6 at 200 K, 7.8 at 400 K, 8.0 at 500 K, 8.2 at 700 K, 8.3 at 1000 K and 8.3 at 1300 K, and averages 8.1 from 300 to 1000 K. The modes and the stiffness are kept as at 0 K, so a real crystal's coefficient usually rises further when hot.", "At 300 K the coefficient is the mean Grüneisen parameter, 1.24, times the heat capacity, 1.97 J/(K cm³), over three times the bulk modulus, 110.3 GPa by Reuss's bound, all at the volume that zero-point motion gives at 0 K. The first two multiply to the thermal pressure coefficient, by which the pressure rises at fixed volume: 2.44 MPa/K.", "The lowest third of the modes, at 99 cm⁻¹ on average and with 71% of their kinetic energy on In, have a Grüneisen parameter of 1.67, and add 3.8 × 10⁻⁶/K to the mean coefficient. For the middle third (194 cm⁻¹, 95% on Zr) those are 0.99 and 2.1, and for the highest (481 cm⁻¹, 72% on C) 0.96 and 1.4.", "If the cell were held, the thermal pressure would grow by 2.00 across c and 3.20 along c, in MPa/K. The compliances that turn that into strain, at the volume of 0 K, are S₁₁ + S₁₂ = 3.87, S₁₃ = −1.02 and S₃₃ = 5.39 per TPa.", "Zero-point motion changes the static crystal's volume by +0.41%, and warming to 300 K by a further +0.45%. That takes the bulk modulus from the static crystal's 112.5 GPa to 107.8. The heat capacity at 300 K is 21.3 J/(K·mol of atoms) at constant volume, and 21.4 at constant pressure."]}, "run_times": {"this_calculation": ["The learned potential PET-OMAD, relaxation (8 atoms): 14 s on 4 vCPUs (AMD EPYC).", "The learned potential PET-OMAD, relaxation, and quasi-harmonic phonons in supercells (8-atom unit cell): 2.2 min on 4 vCPUs (AMD EPYC).", "Together these used 9.8 vCPU-minutes."]}}